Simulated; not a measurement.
{"formula": "ZrV2B6", "space_group": "P6/mmm", "property": "optical response and colour of a metal", "method": {"name": "r²SCAN", "program": "dft", "known_error": "In our tests on 21 metals, its reflectance near 633 nm missed the measured one by 4 percentage points in the median, but by 19 to 28 in copper, TiN and AuAl₂, and in an earlier test by 38 in VN."}, "notes": ["The spectrum is that of independent particles, without local fields or spin–orbit coupling. The free electrons' damping isn't calculated, but taken as 0.1 eV. The transitions between bands are smeared by 0.1 eV, and their lifetimes, which would smooth peaks and dips, are left out.", "A reflectance is a flat surface's at normal incidence, and the colour is that of its mirror reflection in daylight. They and ε are means over polarisations. The film is free-standing and has that mean ε, and the sunlight is AM1.5G. The sphere is far smaller than the wavelength, and a value for a range is a mean over photon energy.", "These are the figures of the magnetic order that is given, and can change much with that order. The plasma energy and colour can be far off if the moments are false. Its magnetic order, with its orbitals, has less symmetry than the structure, and so adds to any difference between polarisations. Domains, or warmth, would average that part out.", "The lowest plasmon is taken as the first energy at which ε₁ rises through zero with an ε₂ under 2, or under 5 if that zero is sharp. The strongest peak of energy loss can lie far higher. Over 8 eV ε₁ often grazes zero, so the plasmon can be many eV wide, and another zero could have counted. Its energy hasn't been tested against measurement."], "caution": "The crystal's structure or ground state is in some doubt; see the notes after the results.", "values": {"unscreened_plasma_energy_of_free_electrons_eV": 3.87, "polarisation_of_plasmon_and_onset": "along c", "lowest_plasmon_eV": 10.9, "interband_onset_eV": null, "reflectance_percent": {"450 nm": 45, "550 nm": 48, "633 nm": 52, "650 nm": 53}, "permittivity_at_633_nm": {"ε1": -1.3, "ε2": 16}, "interband_ε2": {"0.5 eV": 64, "0.75 eV": 46, "1 eV": 40, "1.25 eV": 36, "1.5 eV": 27, "2 eV": 16, "3 eV": 13, "5 eV": 10}, "plasmonic_quality_−ε1/ε2_at_633_nm": 0.08, "colour_CIELAB": {"L*": 75, "a*": 2, "b*": 4, "C*": 4}, "sunlight_absorbed_by_an_opaque_piece_percent": 42, "daylight_through_a_10_nm_film_percent": 29, "width_of_hyperbolic_range_eV": null, "absorption_of_a_small_sphere_in_water_um2_per_um3": {"400 to 700 nm": 16, "700 to 1350 nm": 4.9}, "mean_interband_ε2_from_800_to_2500_nm": 41}, "structure": {"cell": {"a": 5.276, "c": 3.275}, "sites": [["Zr", "1a", 0, 0, 0], ["V", "2c", "1/3", "2/3", 0], ["B", "6k", 0.3394, 0, 0.5]], "relaxed_in": "r²SCAN", "starting_structure": "a calculated one from the Alexandria database"}, "ground_state": {"method": "r²SCAN", "program": "dft", "energy_above_hull_meV_per_atom": 89, "magnetic_order": "antiferromagnetic"}, "notes_on_the_results": {"notes": ["The free electrons' plasma energy is 3.87 eV (3.5 across c and 4.5 along c). The plasmon is given for light polarised along c, where the crystal conducts best. That polarisation's ε₁ first rises through zero at 2.28 eV, but with an ε₂ of 17 that is too damped to count as a plasmon. The lowest zero that is sharp, or has little loss, is the plasmon at 10.90 eV.", "For light polarised along c, the ε₂ of the transitions between bands is already over 1 at 0.3 eV, the lowest energy that is looked at, so no onset is given. A clear window, in which it stays under 1 just above the plasmon, is looked for only where the plasmon lies under 5 eV.", "At 633 nm, depending on the polarisation, the reflectance runs from 50 to 53%, a contrast of 3 points.", "The absorption of a small sphere of it in water has no strong, clear peak between 0.5 and 5 eV, but rises to 40 μm² per μm³ by 5 eV. The sphere's plasmon needs ε₁ near −3.5 and a small ε₂.", "From 4.82 eV to 7.26 eV, ε₁ is negative for one polarisation and positive for another, and that is the widest of several such stretches. But to count as hyperbolic it has to be larger in size than ε₂ in both, and no such range is 0.05 eV wide. Within that stretch it comes nearest at 6.86 eV, where ε is 1.9 + 9.0i across c and −2.3 + 9.7i along c.", "The order of its spins splits polarisations that the structure makes alike, so its contrast between polarisations and any hyperbolic range may owe something to that order, and aren't given as values.", "The remaining notes are on the crystal's structure and ground state.", "Only some starts reach its moments, and DFT often gives such a metal moments that the real one lacks, so this one's may not be real."]}, "run_times": {"this_property": ["r²SCAN single point with independent-particle optics (18 atoms, 800 k-points, 144 bands, k·p interpolation between the k-points, spin-polarised): 2.4 min on 16 vCPUs (AMD EPYC)."]}}